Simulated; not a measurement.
{"formula": "BaSr4In2", "space_group": "R-3m", "property": "electric field gradients and quadrupole couplings", "method": {"name": "r²SCAN", "program": "dft", "known_error": "In our tests on 74 crystals, 83 quadrupole couplings of various elements lay typically 10% from the measured ones, and within 25% four times in five, though small ones can be far off."}, "notes": ["The gradients are for atoms at rest. Vzz is the tensor's principal value of largest size. A coupling is the size of eQVzz/h, for the isotope's tabulated quadrupole moment Q (Stone, IAEA, INDC(NDS)-0833, 2021). A site's number counts its element's sites in the structure's order.", "Spin–orbit coupling is left out, which can move the gradients at and beside In. In our tests it moved some heavy elements' by next to nothing, and Bi's in Bi₂Se₃ by over half."], "caution": "Some of these results are doubtful; see the notes after them.", "values": {"sites": {"Ba": {"Vzz_1e21_V_per_m2": 0.82, "asymmetry": 0.0, "isotope": "137Ba", "quadrupole_coupling_size_MHz": 4.67, "highest_NQR_line_MHz": 2.33}, "Sr1": {"Vzz_1e21_V_per_m2": -2.77, "asymmetry": 0.0, "isotope": "87Sr", "quadrupole_coupling_size_MHz": 20.5, "highest_NQR_line_MHz": 3.41}, "Sr2": {"Vzz_1e21_V_per_m2": 2.26, "asymmetry": 0.0, "isotope": "87Sr", "quadrupole_coupling_size_MHz": 16.7, "highest_NQR_line_MHz": 2.78}, "In": {"Vzz_1e21_V_per_m2": 0.2, "asymmetry": 0.0, "Vzz_axis": "along c (towards a neighbouring Sr)", "isotope": "115In", "quadrupole_coupling_size_MHz": 3.66, "highest_NQR_line_MHz": 0.61}}}, "structure": {"cell": {"a": 5.936, "c": 28.687}, "sites": [["Ba", "3a", 0, 0, 0], ["Sr", "6c", 0, 0, 0.1362], ["Sr", "6c", 0, 0, 0.3926], ["In", "6c", 0, 0, 0.2569]], "relaxed_in": "r²SCAN", "starting_structure": "a calculated one from the Alexandria database"}, "ground_state": {"method": "r²SCAN", "program": "dft", "energy_above_hull_meV_per_atom": 32, "magnetic_order": "none"}, "notes_on_the_results": {"notes": ["By Löwdin's projections, In's p orbital along the axis of Vzz holds 0.94 electrons, and the two across it 0.92 each on average. These counts move charge from anions to cations, so they compare only between sites with like neighbours, and to about 0.03 electron. In our tests an imbalance of under 0.2 electron followed the gradient poorly.", "At Ba, Sr1 and Sr2, a coarser mesh of k-points may change the gradient by up to a quarter, or by 0.04 × 10²¹ V/m² where it is small.", "The remaining notes are on the crystal's structure and ground state.", "The ground state's bands, in r²SCAN, touch or overlap only slightly, and that functional can close a real gap."]}, "run_times": {"this_property": ["r²SCAN single point with electric field gradients, 2 runs (7 atoms): 11 s (864 k-points) and 16 s (1,372 k-points) on 16 vCPUs (AMD EPYC).", "r²SCAN single point (7 atoms, 338 k-points): 21 s on 4 vCPUs (AMD EPYC).", "Together these used 8.6 vCPU-minutes."]}}